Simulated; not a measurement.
{"property": "capture of carriers at a defect's level", "host": "orthorhombic Si₂N₂O", "formula": "Si2N2O", "space_group": "Cmc2_1", "defect": "F on a site of O", "symbol": "F_O", "level": "(0/-1)", "method": "Every value is calculated by DFT, and not measured, in our plane-wave PAW DFT code. Each is under its method's name: the screened hybrid HSE06; DD-r²SCAN, which is r²SCAN with a share of 1/ε∞ = 0.311 of unscreened exact exchange; the middle-range hybrid HISS; or plain r²SCAN, whose gap is too narrow. The cell has 160 sites, on r²SCAN's lattice, with one mean-value k-point and smooth cutoffs centred on 510 eV (HSE06 and HISS) and 570 eV (DD-r²SCAN and r²SCAN). Each charge's start came from a search of many sites, shapes and spins in r²SCAN and HSE06, on an earlier build. HSE06 relaxed those starts. To find two states that a downhill path joins, one charge's structure is then given the other charge and relaxed. Each method relaxed both states at those spins, and followed each along the line through the minima, with closed shells kept unpolarised. Lower electronic states were searched for at both minima's structures, and not at the other points. The points take a looser SCF tolerance than the default, which moved a test's energy by under 0.2 meV. Where the carrier leaves its orbital on the defect, the difference of the two curves is extended as a straight line. Levels have Kumagai and Oba's correction (Phys. Rev. B 89, 195205), and count from that method's own band edges. The ions beyond the cell are added, as a second vibration that a point charge displaces, to the relaxation energies, Huang–Rhys factors, light, barriers and cross-sections. Cross-sections follow Alkauskas, Yan and Van de Walle (Phys. Rev. B 90, 075202), on each method's anharmonic curves. All take HSE06's electron–phonon coupling with the bands within 26 meV of the edge, uncorrected for the cell's charge, and a point charge's Sommerfeld factor at HSE06's harmonic mean mass. That analysis is by our own code. There is no spin–orbit coupling, dispersion term, vibrational entropy or narrowing of the gap by vibrations.", "lab_check": {"result": "This kind missed most of the marks that were set before it was compared with measurements. Only its levels passed. The figures are HSE06's, mostly for Si, Ge and GaN, and no gate oxide or silicon nitride was checked.", "levels": "Passed in HSE06 and DD-r²SCAN, and missed in the other two. 55 of 57 were found, and missed by 0.13 eV on average (10% of the gap), and by up to 0.67. DD-r²SCAN's missed by 0.13, HISS's by 0.18 and r²SCAN's by 0.28. Differences within a host missed by 0.14 eV, which is 90% of their mean size, though those over 0.2 eV had the right sign in 93% of pairs. The only three in oxides (Ga₂O₃ and ZnO) were all about 0.4 eV too shallow (34 to 71% of their depth). HSE06's gaps of GaN and AlN are 8% too narrow, and the other hybrids' 5 to 16% too wide. Oxides' gaps may be further off.", "relaxation_energies": "Missed. 20 were too large by 0.17 eV on average (53% of the measured mean), as an offset and not a factor, and the other hybrids' were larger still. In GaN about 0.07 eV of that comes from how the measured ones are defined. Changes within a host were good to 28%, and those over 0.1 eV had the right sign in 96% of pairs. Ten phonon energies were 37% too low, largely as they leave out the ions beyond the cell.", "light": "Missed. All 16 energies were too low, by 0.45 eV on average (17%; DD-r²SCAN's missed by 12% and HISS's by 11%) and by up to 1.3 in ZnO, though changes over 0.2 eV within a host all had the right sign. Ten widths in GaN were within 11% on average, but their order was unreliable.", "cross_sections": "Missed badly. 30 of 44 got a value. The 16 that release under three times their relaxation energy were off by a median factor of 10, and by up to 10⁵. The other 14 were off by a median factor of about 6,000, and by up to 10¹⁰ or more, nearly all too low, as were all 7 at attractive centres.", "barriers": "Missed. The cross-sections' own had a value for only 11, which missed by 0.02 eV on average, or as much as their size. Of the 16 classical barriers on the curves, 8 were under 0.1 eV, and the rest were 0.12 to 2.3 eV. So a high barrier or a small cross-section here doesn't show that the real capture is slow."}, "known_error": "A random sample, of 69 levels of 25 defects, was repeated in HSE06 in a cell about twice as large, at one k-point. In gaps over 2 eV the levels moved by 0.3% of the gap on average, the relaxation energies by 1.5% of their mean and the barriers by 5% of theirs. In narrower gaps those were 1.3%, 7% and 27%, the last mostly in a few cases. Cross-sections typically moved under twofold, but at worst by over 10⁵ (in Ge). By the later, fuller set of those repeats, about one in nine distances between the minima, and one in seven Huang–Rhys factors, moved by 10% or more. Searching 26 crossings in all coordinates changed their barriers by about 20% of their mean, and lowered 5 by over 0.1 eV. In a small cell, VASP's HSE06 repeated 172 sums of the two relaxation energies to 0.3% of their mean in the wider gaps, and to 0.5% in the narrower. In one more it ended in another electronic state, and was 55% higher. A barrier that rests on an extended curve is rough. Searching 61 defects again, with three times the random moves, found a lower state at 7 of their 183 stable charges (4%).", "definitions": "Q is the mass-weighted distance along the straight line from the higher charge's minimum (x = 0) to the lower's (x = 1). A charge's relaxation energy is its energy at the other's structure above its own minimum. Its phonon energy is from the cell's curvature along Q about that minimum, and its Huang–Rhys factor counts the phonons in its relaxation. A barrier on the curves is the least classical energy at which the two states meet, with the carrier at its band's edge. Tunnelling or a crossing off the line can make a real activation energy far lower, and a repulsive centre's field adds to it. Marcus's is (released − λ)²/4λ, for the mean relaxation energy λ, where the two are within twofold. A capture is inverted if it releases more than the final charge's relaxation energy. Light's energies are vertical ones, between the level and that band's edge. They're given where they lie in the gap and both charges keep the carrier on the defect, and don't show that it glows. A width is at half height, for a Gaussian. It takes one vibration along the line for all those in the cell, and so is narrower than they would give wherever soft and stiff ones both take part. A cross-section is for direct capture by many phonons alone, into one final structure, and is the coefficient over √(3kT/m), with the density-of-states mass. It leaves out capture through excited or hydrogen-like states, other vibrations, Auger capture and light, so a real one can be far larger. The carrier is taken to be in its band, though many oxides trap holes by themselves. A host's atom between the sites, with an empty site beside it, has sometimes just swung aside by about 1 Å, with its bonds whole. A small v is a vacancy.", "notes_with_values_in_HSE06_unless_they_name_another_method": ["Some of these results are doubtful; see the notes after them."], "band_gap_eV": {"HSE06": 6.6, "DD-r²SCAN": 8.05, "HISS": 7.43, "r²SCAN": 5.63}, "level_above_valence_band_eV": {"HSE06": 2.99, "DD-r²SCAN": 4.14, "HISS": 3.72, "r²SCAN": 2.32}, "distance_between_the_minima_u½Å": {"HSE06": 6.7, "DD-r²SCAN": 7.1, "HISS": 6.99, "r²SCAN": 6.59}, "longest_move_of_an_atom_Å": {"HSE06": 0.89, "DD-r²SCAN": 0.96, "HISS": 0.93, "r²SCAN": 0.88}, "part_of_each_relaxation_energy_from_ions_beyond_the_cell_eV": 0.24, "states": [{"charge": 0, "net_spin_μB": 1, "structure_in_HSE06": "One F lies 0.85 Å from a 2-fold site of O, with 1 Si at 1.61 Å.", "relaxation_energy_eV": {"HSE06": 2.05, "DD-r²SCAN": 2.43, "HISS": 2.45, "r²SCAN": 1.81}, "phonon_energy_meV": {"HSE06": 22, "DD-r²SCAN": 23, "HISS": 23, "r²SCAN": 21}, "Huang_Rhys_factor": {"HSE06": 85.0, "DD-r²SCAN": 95.0, "HISS": 97.0, "r²SCAN": 76.0}}, {"charge": -1, "net_spin_μB": 0, "structure_in_HSE06": "One F lies between the sites, with 1 Si at 1.75 Å. A 2-fold site of O is empty, 1.57 Å from the F. Of the host's other atoms, these have drawn together: Si–Si from 3.14 to 2.47 Å.", "relaxation_energy_eV": {"HSE06": 3.22, "DD-r²SCAN": 3.31, "HISS": 3.34, "r²SCAN": 3.21}, "phonon_energy_meV": {"HSE06": 40, "DD-r²SCAN": 40, "HISS": 40, "r²SCAN": 40}, "Huang_Rhys_factor": {"HSE06": 77.0, "DD-r²SCAN": 79.0, "HISS": 79.0, "r²SCAN": 77.0}}], "electron_capture": {"reaction": "F_O(0) + e⁻ → F_O(-1)", "centre": "neutral", "energy_released_eV": {"HSE06": 3.61, "DD-r²SCAN": 3.91, "HISS": 3.71, "r²SCAN": 3.31}, "barrier_on_the_curves_eV": {"HSE06": 0.06, "HISS": 0.05, "r²SCAN": 0.0}, "Marcus's_barrier_eV": {"HSE06": 0.09, "DD-r²SCAN": 0.09, "HISS": 0.06, "r²SCAN": 0.06}, "emitted_light_eV": {"HSE06": 0.39, "DD-r²SCAN": 0.6, "HISS": 0.37, "r²SCAN": 0.1}, "absorbed_light_that_frees_the_carrier_eV": {"HSE06": 5.66, "DD-r²SCAN": 6.34, "HISS": 6.16, "r²SCAN": 5.12}, "doubts_on_the_cross_section": "With the coupling at F_O(0) instead, HSE06 gives 1.1e-15 cm². A value over 9.3e-14 cm² passes what s-wave scattering allows at 300 K, so it only shows that the capture is very fast.", "direct_multiphonon_cross_section_at_300_K_cm²": {"HSE06": 6.7e-14, "DD-r²SCAN": 1.5e-14, "HISS": 8.1e-14, "r²SCAN": 2.1e-13}, "its_range_among_the_hybrids_in_decades": 0.7, "in_HSE06": {"coupling_eV_per_u½Å": 0.058, "coupling_taken_at": "F_O(-1)", "Sommerfeld_factor_at_300_K": 1.0, "coefficient_at_300_K_cm³_per_s": 1.2e-06, "cross_section_cm²": {"150 K": 7.9e-14, "450 K": 6.3e-14}, "its_activation_energy_near_300_K_eV": 0.0}}, "hole_capture": {"reaction": "F_O(-1) + h⁺ → F_O(0)", "centre": "attractive", "energy_released_eV": {"HSE06": 2.99, "DD-r²SCAN": 4.14, "HISS": 3.72, "r²SCAN": 2.32}, "barrier_rests_on_an_extended_curve_in": "HSE06, DD-r²SCAN, HISS and r²SCAN", "barrier_on_the_curves_eV": {"HSE06": "0.2 to 0.3, by where the extension begins"}, "Marcus's_barrier_eV": {"HSE06": 0.01, "DD-r²SCAN": 0.14, "HISS": 0.06, "r²SCAN": 0.0}, "emitted_light_eV": {"HSE06": 0.93, "DD-r²SCAN": 1.71, "HISS": 1.27, "r²SCAN": 0.5}, "its_width_at_0_K_eV": {"HSE06": 0.57, "DD-r²SCAN": 0.61, "HISS": 0.62}, "absorbed_light_that_frees_the_carrier_eV": {"HSE06": 6.2, "DD-r²SCAN": 7.45, "HISS": 7.06, "r²SCAN": 5.53}, "doubts_on_the_cross_section": "An attractive centre often captures much faster through its hydrogen-like states. A value over 1.8e-14 cm² passes what s-wave scattering allows at 300 K, so it only shows that the capture is very fast.", "direct_multiphonon_cross_section_at_300_K_cm²": {"DD-r²SCAN": 3.1e-18, "HISS": 7.5e-16, "r²SCAN": 2.4e-13}, "its_range_among_the_hybrids_in_decades": 2.4, "in_HSE06": {"coupling_eV_per_u½Å": 0.016, "coupling_taken_at": "F_O(0)", "Sommerfeld_factor_at_300_K": 41.0}}, "agreement_between_methods": {"the_level_lies": {"in the gap's lower half": "HSE06 and r²SCAN", "in the gap's upper half": "DD-r²SCAN and HISS"}, "the_lower_barrier_on_the_curves_is": {"the electron's": "DD-r²SCAN, HISS and r²SCAN"}, "the_electron's_capture_is": {"inverted": "HSE06, DD-r²SCAN, HISS and r²SCAN"}, "the_hole's_capture_is": {"inverted": "HSE06, DD-r²SCAN, HISS and r²SCAN"}, "range_of_λ_among_the_hybrids_as_percent_of_its_mean": 9}, "atoms_in_HSE06": {"orbital_that_takes_the_carrier": "By Löwdin's projections at x = 0.5 and one k-point, which can make like atoms differ, it has 45% on Si2 (mostly p), 16% on Si1 (mostly p), 9% on F1 (mostly p) and 7% on N6 (mostly p), and 1% on the half of the atoms that is furthest from the defect.", "bonds_and_near_distances_that_change_most_Å_from_0_to_-1": ["Si1–Si2 3.471 → 2.474", "Si1–N3 1.723 → 1.938", "Si1–F1 1.615 → 1.747", "Si1–N1 1.710 → 1.803", "Si1–N2 1.703 → 1.790", "Si2–N4 1.740 → 1.784"], "columns": "atom | place at x = 0, in Å from the defect's middle | move to x = 1, in Å | moments at x = 0 and 1, in μB | Bader charges likewise", "nearest_atoms": ["F1 | 0.00 0.00 0.00 | 0.14 0.63 -0.62 | 0.10 0.00 | -0.92 -0.91", "Si1 | -1.32 -0.92 -0.11 | 0.64 0.08 -0.04 | 0.03 0.00 | 3.23 2.62", "Si2 | 2.14 -1.09 -0.06 | -0.37 0.02 -0.01 | 0.51 0.00 | 2.47 2.23", "N1 | -2.35 0.21 0.67 | 0.44 -0.01 0.02 | 0.00 0.00 | -2.38 -2.37", "N2 | -1.56 -1.17 -1.78 | 0.20 0.02 0.01 | 0.00 0.00 | -2.39 -2.37", "N3 | -1.44 -2.46 0.64 | 0.07 -0.01 0.00 | 0.01 0.00 | -2.39 -2.36", "N4 | 3.03 0.22 0.67 | -0.25 -0.02 0.01 | 0.06 0.00 | -2.39 -2.38", "N5 | 2.49 -1.19 -1.75 | -0.15 0.01 0.01 | 0.06 0.00 | -2.39 -2.38", "N6 | 2.57 -2.58 0.71 | -0.17 0.03 -0.02 | 0.09 0.00 | -2.41 -2.40"]}, "curves_in_HSE06": {"columns": "x | Q in u½Å | the cell's energy in eV above its own minimum, of F_O(0) | of F_O(-1). Brackets mark a point that the curve leaves out, as one charge's electrons are changing their state there or before it, and a dash one that wasn't obtained.", "points": ["-0.84 | -5.62 | 2.595 | 6.577", "-0.63 | -4.22 | 1.409 | 5.262", "-0.43 | -2.90 | 0.624 | 4.304", "-0.26 | -1.71 | 0.200 | 3.664", "0.00 | 0.00 | 0.000 | 2.977", "0.12 | 0.84 | 0.036 | 2.655", "0.25 | 1.68 | 0.126 | 2.285", "0.38 | 2.51 | 0.247 | 1.849", "0.50 | 3.35 | 0.396 | 1.362", "0.62 | 4.19 | 0.592 | 0.870", "0.75 | 5.03 | 0.872 | 0.433", "0.88 | 5.87 | 1.271 | 0.120", "1.00 | 6.70 | 1.809 | 0.000", "1.14 | 7.63 | (2.553) | 0.180", "1.25 | 8.37 | (3.182) | 0.629", "1.36 | 9.12 | – | 1.432", "1.47 | 9.85 | – | 2.640"]}, "host_crystal": {"primitive_cell_Å": ["0.0000 0.0000 4.8559", "4.4423 2.7505 0.0000", "-4.4423 2.7505 0.0000"], "supercell_matrix": [[-2, 2, 1], [-2, -2, -1], [0, -2, 1]], "nearest_image_Å": 13.5, "means_over_directions_in_r²SCAN": {"optical_permittivity": 3.21, "static_permittivity": 5.98, "mean_longitudinal_optical_phonon_meV": 130}, "masses_of_one_band_and_valley_in_HSE06": {"electron": {"density_of_states": 0.46, "harmonic_mean": 0.46}, "hole": {"density_of_states": 2.3, "harmonic_mean": 2.3}}}, "notes_on_the_results": {"notes_with_values_in_HSE06_unless_they_name_another_method": ["This F_O(0) lies 0.26 eV above the lowest that was found at that charge, and so is metastable. The level between the two charges' lowest states is at 3.25 eV from the valence band's edge.", "F_O(0) is never the lowest charge (a negative U), by at least 0.63 eV: +1 and -1 are equal at 3.87 eV from the valence band's edge.", "In F_O(-1), F has left its site.", "In HSE06, DD-r²SCAN, HISS and r²SCAN an atom moves by over 0.6 Å, so one straight vibration describes the change only roughly."]}, "run_times": ["HSE06 relaxation and search for lower electronic states in our DFT code, 4 runs (160 atoms): 17 to 26 s each on one H100.", "HSE06 in our DFT code: both charges' relaxations, the points of both curves, and the searches for lower electronic states (160 atoms): 197 s on one H100.", "HSE06 relaxation of the perfect supercell, and band edges in the primitive cell, in our DFT code (160 atoms): 15 s on one H200.", "HSE06 electron–phonon couplings with the band edges in our DFT code (160 atoms): 115 s on one H100.", "DD-r²SCAN in our DFT code: both charges' relaxations, the points of both curves, and the searches for lower electronic states (160 atoms): 255 s on one H100.", "DD-r²SCAN relaxation of the perfect supercell, and band edges in the primitive cell, in our DFT code (160 atoms): 17 s on one H100.", "HISS in our DFT code: both charges' relaxations, the points of both curves, and the searches for lower electronic states (160 atoms): 223 s on one H100.", "HISS relaxation of the perfect supercell, and band edges in the primitive cell, in our DFT code (160 atoms): 36 s on one H200.", "r²SCAN in our DFT code: both charges' relaxations, the points of both curves, and the searches for lower electronic states (160 atoms): 687 s on 32 vCPUs (AMD EPYC 9755).", "r²SCAN relaxation of the perfect supercell, and band edges in the primitive cell, in our DFT code (160 atoms): 16 s on 32 vCPUs (AMD EPYC 9755)."]}